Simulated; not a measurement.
{"formula": "Ba2IrSnN", "space_group": "P4/mmm", "property": "optical response and colour of a metal", "method": {"name": "r²SCAN+rVV10", "program": "dft", "known_error": "In our tests on 21 metals, its reflectance near 633 nm missed the measured one by 4 percentage points in the median, but by 19 to 28 in copper, TiN and AuAl₂, and in an earlier test by 38 in VN."}, "notes": ["The spectrum is that of independent particles, without local fields or spin–orbit coupling. The free electrons' damping isn't calculated, but taken as 0.1 eV. The transitions between bands are smeared by 0.1 eV, and their lifetimes, which would smooth peaks and dips, are left out.", "The lowest plasmon is taken as the first energy at which ε₁ rises through zero with an ε₂ under 2, or under 5 if that zero is sharp. The strongest peak of energy loss can lie far higher. Over 8 eV ε₁ often grazes zero, so the plasmon can be many eV wide, and another zero could have counted. Its energy hasn't been tested against measurement."], "values": {"unscreened_plasma_energy_of_free_electrons_eV": 4.22, "least_unscreened_plasma_energy_over_polarisations_eV": 3.53, "polarisation_of_plasmon_and_onset": "along c", "lowest_plasmon_eV": 10.53, "interband_onset_eV": null, "reflectance_percent": {"450 nm": 38, "550 nm": 48, "633 nm": 48, "650 nm": 50}, "permittivity_at_633_nm": {"ε1": -4.9, "ε2": 5.0}, "dip_in_reflectance": {"wavelength_nm": 470, "reflectance_percent": 38}, "interband_ε2": {"0.5 eV": 72, "0.75 eV": 44, "1 eV": 33, "1.25 eV": 17, "1.5 eV": 10, "2 eV": 4.7, "3 eV": 8.1, "5 eV": 5.3}, "plasmonic_quality_−ε1/ε2_at_633_nm": 0.98, "colour_CIELAB": {"L*": 74, "a*": -1, "b*": 9, "C*": 9}, "sunlight_absorbed_by_an_opaque_piece_percent": 42, "daylight_through_a_10_nm_film_percent": 49, "width_of_hyperbolic_range_eV": 0.0, "absorption_of_a_small_sphere_in_water_um2_per_um3": {"400 to 700 nm": 26, "700 to 1350 nm": 10}, "mean_interband_ε2_from_800_to_2500_nm": 33}, "structure": {"cell": {"a": 6.019, "c": 3.725}, "sites": [["Ba", "2e", 0, 0.5, 0.5], ["Ir", "1a", 0, 0, 0], ["Sn", "1c", 0.5, 0.5, 0], ["N", "1b", 0, 0, 0.5]], "relaxed_in": "r²SCAN+rVV10", "starting_structure": "a calculated one from the Alexandria database"}, "ground_state": {"method": "r²SCAN+rVV10", "program": "dft", "energy_above_hull_meV_per_atom": 145, "magnetic_order": "none"}, "notes_on_the_results": {"notes": ["A reflectance is a flat surface's at normal incidence, and the colour is that of its mirror reflection in daylight. They and ε are means over polarisations. The film is free-standing, and the sunlight is AM1.5G. The sphere is far smaller than the wavelength, and a value for a range is a mean over photon energy. The dip is the lowest clear local minimum from 390 to 750 nm, and its place is only rough.", "The crystal is so anisotropic that the film is calculated from the whole tensor of ε, and not from its mean. The film's value is the daylight that passes through flat grains which are much wider than the wavelength, averaged over all their orientations, for unpolarised light that falls face on. A single crystal 10 nm thick would pass 45 to 54%, depending on its orientation. A film whose grains are far smaller than its thickness would pass 49%, by Bruggeman's effective medium. We haven't tested either model of the grains against a measured film, and grains of a size between them can give a value outside both.", "The free electrons' plasma energy is 4.22 eV (3.5 across c and 5.3 along c). The plasmon is given for light polarised along c, where the crystal conducts best. That polarisation's ε₁ first rises through zero at 4.11 eV, but with an ε₂ of 3.6 that is too damped to count as a plasmon. With such a loss a zero counts only if its width is under a fifth of its energy, and this one's width is 1.94 eV. The lowest zero that is sharp, or has little loss, is the plasmon at 10.53 eV. By axis, the lowest plasmons are: 6.00 eV (a zero at 1.88 eV is too damped) across c and none under 8 eV (a zero at 4.11 eV is too damped) along c.", "Up to 8 eV, the mean ε₂ of the transitions between bands has local peaks of 73 at 0.5 eV and 8.1 at 3.0 eV. For light polarised along c, the ε₂ of the transitions between bands is already over 1 at 0.3 eV, the lowest energy that is looked at, so no onset is given. A clear window, in which it stays under 1 just above the plasmon, is looked for only where the plasmon lies under 5 eV.", "At 633 nm, by axis, ε is 1.1 + 5.2i across c and −17 + 4.5i along c. Depending on the polarisation, it reflects 28% across c and 89% along c, a contrast of 61 points.", "Between 0.5 and 5 eV, a small sphere of it in water absorbs with its most prominent peak at 3.52 eV, where its cross-section for each volume is 62 μm² per μm³ and ε is −2.8 + 3.8i for the polarisation that absorbs most. The sphere's plasmon needs ε₁ near −3.5 and a small ε₂.", "From 1.88 eV to 3.20 eV, ε₁ is negative for one polarisation and positive for another, and that is the widest of several such stretches. But to count as hyperbolic it has to be larger in size than ε₂ in both, and no such range is 0.05 eV wide. Within that stretch it comes nearest at 2.64 eV, where ε is 4.0 + 6.2i across c and −4.5 + 4.8i along c."]}, "run_times": {"this_property": ["r²SCAN+rVV10 single point with independent-particle optics (5 atoms, 400 k-points, 200-point k-mesh for the optics, 82 bands, k·p interpolation between the k-points): 59 s on 4 vCPUs (Intel Xeon)."]}}